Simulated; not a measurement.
{"formula": "RuIrO4", "space_group": "Cmmm", "property": "phonon-limited electrical resistivity", "method": {"name": "An attempt at harmonic phonons and their coupling to the electrons by linear response in r²SCAN, without spin–orbit coupling, and then at the Boltzmann equation, whose result our own script scales to the converged plasma energy", "program": "dft", "known_error": "In our tests it gave 0.35 to 1.6 times the measured resistivities of 37 compounds, and typically 0.85 times."}, "notes": ["Spin–orbit coupling is left out, which may matter with Ir.", "The remaining notes are on the crystal's structure and ground state.", "Without a U, r²SCAN can turn an insulating oxide or halide with moments into a metal.", "The magnetic orders were compared without spin–orbit coupling, which is strong on Ru, and can change which is lowest.", "r²SCAN can give a metal moments that are too large, or that the real one lacks, and can choose the wrong order."], "caution": "Some of these results are doubtful; see the notes after them.", "values": {"resistivity_300K_microohm_cm": null}, "structure": {"cell": {"a": 6.348, "b": 6.344, "c": 3.137}, "sites": [["Ru", "2a", 0, 0, 0], ["Ir", "2c", 0.5, 0, 0.5], ["O", "4h", 0.1919, 0, 0.5], ["O", "4i", 0, 0.307, 0]], "relaxed_in": "r²SCAN", "starting_structure": "a calculated one from the Open Quantum Materials Database"}, "ground_state": {"method": "r²SCAN", "program": "dft", "energy_above_hull_meV_per_atom": 0, "magnetic_order": "antiferromagnetic"}, "notes_on_the_results": {"notes": ["No value is given. The ground state has moments, which a run in PBEsol didn't keep, and this calculation is of the crystal without them.", "The run's numbers follow all the same. They may be far off.", "The DFT code relaxed the crystal again in r²SCAN, where its volume is 0.3% smaller. Linear response gave its harmonic phonons and their coupling to the electrons, on a mesh that stands for a supercell 11 Å wide. The electrons' smearing of 0.4 eV, with which the phonons were calculated, can hide a weak charge-density wave. For the sums over the Fermi surface, the phonons and their coupling were interpolated onto a much denser mesh.", "By the Boltzmann equation, phonons give a perfect crystal 13.2 μΩ cm at 300 K, as the inverse of its mean conductivity. It is 13.2 along a, 12.0 along b and 14.9 along c.", "Carriers, in r²SCAN: a plasma energy of 3.46 eV, 0.47 states per eV per atom at the Fermi level, and a root mean square speed of 0.32 × 10⁶ m/s. The plasma energy is a root mean square over directions. It is 3.42 along a, 3.62 along b and 3.33 along c. The density of states is averaged over much less than 0.1 eV, and a mean over that range differs from it.", "Scattering: λ = 0.20, and λ_tr = 0.22 with each collision counted by how much it turns the current. Half of λ_tr comes from phonons under 66.1 meV. The lifetime, by Drude's formula, is 30.9 fs.", "In μΩ cm, the resistivity is 1207 λ_tr over the square of the plasma energy in eV, times 0.66 for how fully 300 K excites the phonons, and times 0.92 for the rest: the current favours the states that scatter least, and the bands change within kT of the Fermi level. With only the temperature and the phonons' excitation changed, as in Ziman's formula, it rises by 0.567% per K at 300 K, and falls to 0.63 μΩ cm at 77 K, where that formula errs high. Half of the resistivity at 77 K comes from phonons under 20.6 meV.", "The mean free path, weighted by the current, is 12.5 nm. A square wire 8 nm wide along b, the best of three directions at right angles, would have 19.3 μΩ cm, if its walls scatter every electron diffusely. Wires in other directions may differ: in our two tests on cubic metals, they gave up to 7% more in NiAl, and about twice as much in ReO₃.", "By Drude's formula, the resistivity is scaled from the plasma energy on the Fermi surface's mesh to the converged one. The mean free path isn't scaled, and its change with the mesh isn't given. With an eighth of the points on the mesh for the Fermi surface, the resistivity comes out within 1%, and the wire's differs by 4%. The full mesh's density of states is within 3% of the converged one. The phonons' own mesh wasn't refined. At q = (0, 0, 0.5), q = (0.5, 0.5, 0) and q = (1, 0, 0.5) in the reciprocal axes of the cell that is given, where a distortion would double the primitive cell, the phonons are merely interpolated, so an instability there could be missed."]}, "run_times": {"this_property": ["r²SCAN single point, 2 runs (6 atoms): 5 s (144 k-points) and 15 s (1,440 k-points) on 4 vCPUs (AMD EPYC).", "r²SCAN relaxation (6 atoms, 600 k-points, 6 steps): 13 s on 4 vCPUs (AMD EPYC).", "r²SCAN DFPT electron–phonon coupling with its ground state, Boltzmann resistivity and Eliashberg equations (6 atoms, 648 k-points, 24-point q-mesh, 12,288-point fine k- and q-mesh): 89 min on 60 vCPUs (Intel Xeon).", "Together these used 89 vCPU-hours."]}}